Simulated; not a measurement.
{"formula": "Y2MoO3(SeO3)3", "space_group": "P-1", "property": "point defect", "of": {"defect": "Zr on Y's site", "site": ["Y", "2i", 0.2027, 0.1825, 0.1686]}, "method": {"name": "HSE06 supercell at one k-point, with the atoms held where r²SCAN left them after a search in PBEsol, and corrected for its size", "program": "VASP 6.6.1, with our DFT code for the band gap and the permittivities, and pydefect 0.10.1 for the correction"}, "notes": ["Charges from +1 to −1 were calculated, in a supercell of 108 atoms whose images lie 9.9 Å apart. There, at one mean-value k-point, away from Γ, VASP relaxed eleven defect structures with PBEsol, and then, with r²SCAN, the best at each charge that the defect held. A relaxation stops, often at its first step in the second functional, once it is predicted to gain under 4 meV more in the first or 8 meV in the second, and that gain is counted. One that runs out of steps may have up to 50 meV left. The size correction (after Kumagai and Oba) uses a static permittivity of 9.2 to 13.0 by axis. Of two sites it is on the one that is lowest at a charge of +1, by 0.05 eV in PBEsol. Its other charges were started only there, and on another site its levels may differ.", "The remaining notes are on the crystal's structure and ground state.", "In a wide-gap oxide of Ti, V, Nb, Ta, Mo or W, the gap in r²SCAN is typically 0 to 15% below the measured edge of absorption, by our tests."], "caution": "Some of these results are doubtful; see the notes after them.", "values": {"stable_charges": null, "transition_levels": null}, "structure": {"cell": {"a": 6.513, "b": 7.086, "c": 10.783, "alpha": 84.84, "beta": 73.19, "gamma": 86.46}, "sites": [["Y", "2i", 0.2027, 0.1825, 0.1686], ["Y", "2i", 0.2676, 0.3608, 0.4909], ["Mo", "2i", 0.2782, 0.1077, 0.7946], ["Se", "2i", 0.2026, 0.6604, 0.2167], ["Se", "2i", 0.2123, 0.8599, 0.5064], ["Se", "2i", 0.3424, 0.6368, 0.8578], ["O", "2i", 0.0402, 0.1916, 0.393], ["O", "2i", 0.0593, 0.8723, 0.1959], ["O", "2i", 0.0816, 0.6001, 0.3816], ["O", "2i", 0.1, 0.4996, 0.149], ["O", "2i", 0.1775, 0.8287, 0.8208], ["O", "2i", 0.2133, 0.1665, 0.9549], ["O", "2i", 0.2817, 0.0381, 0.5831], ["O", "2i", 0.3062, 0.3255, 0.7011], ["O", "2i", 0.3585, 0.662, 0.5403], ["O", "2i", 0.4269, 0.3453, 0.2706], ["O", "2i", 0.4499, 0.7282, 0.9617], ["O", "2i", 0.4533, 0.9752, 0.2323]], "relaxed_in": "r²SCAN", "starting_structure": "a measured one from the Crystallography Open Database"}, "ground_state": {"method": "r²SCAN", "program": "our DFT code", "energy_above_hull_meV_per_atom": 0, "magnetic_order": "none"}, "notes_on_the_results": {"notes": ["VASP then ran HSE06 on three of the defect's structures and on the perfect cell, with the atoms held. Those are the states that were stable in r²SCAN or might become so, with any other spin that lay lowest in PBEsol but that neither of the two could hold, and the hybrid hasn't tested any other charge. The valence-band top is the perfect cell's highest level, moved by r²SCAN's step from its k-point to the true top, and the gap of 4.2 eV is HSE06's by our DFT code.", "Its levels in HSE06 aren't settled, since not every run finished soundly.", "Counting from the valence-band top, the study from r²SCAN's energies, in the same gap, has (+1/0) at 3.21 eV; (0/−1) at 4.14 eV. Not all of that study's levels are settled.", "These further numbers aren't settled. By HSE06's own states, at +1 and 0, (+1/0) lies 1.13 eV below the conduction-band bottom."], "on_the_method": {"known_error": "Twenty donors' levels were 0.13 eV from measured ones on average, but the eight deeper than 0.1 eV were 0.3 off and the worst 1.2."}}, "run_times": {"this_property": ["Our DFT code, r²SCAN single point (36 atoms, 24 k-points): 10 s on 16 vCPUs (AMD EPYC).", "Our DFT code, HSE06 single point with band energies (36 atoms, 12 k-points, bands at 3 k-points): 4.8 min on 16 vCPUs (AMD EPYC).", "Our DFT code, r²SCAN single point with band energies (36 atoms, 48 k-points, bands at 4 k-points): 17 s on 16 vCPUs (AMD EPYC).", "Our DFT code, r²SCAN DFPT Γ-point phonons, permittivity and Born charges with their ground state (36 atoms, 24 k-points, further k-points of its own for the field's response): 2.1 min on 16 vCPUs (AMD EPYC).", "pydefect, finite-size charge corrections, 12 runs: 2 to 3 s each on 4 vCPUs (AMD EPYC), summing to 28 s.", "Its runs, timed or not, include those on the perfect crystal, and the semilocal search for the defect's structures."]}}